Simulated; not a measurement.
{"material": "amorphous SiO₂/largely crystalline HfO₂ with an oxide layer of 75% Sn and 25% Li", "family": "dipole layers between amorphous silica and largely crystalline hafnia", "design": {"dopant": "Sn", "codopant": "Li", "share": 25}, "added_cations_1e14_per_cm2": {"Li": 1.81, "Sn": 5.44}, "method": "Learned potentials made this structure. NEP89 quenched the two films, and PET-MAD relaxed them, and then, with every mass set to 25 u, melted the middle of the stack at 5000 K, held it at 3200 K for 4.5 ps, cooled it to 1400 K in 9 ps and then to 100 K, and relaxed it. r²SCAN at 500 eV (PAW, Γ point, dipole correction) then relaxed it for up to 12 steps, towards 0.12 eV/Å. Atoms tagged 0 stayed where the potentials put them, and those tagged 2 moved as one body. The undoped stacks' and crystalline oxides' values were calculated beforehand in the DFT code, with the same PAW files. A threshold shift is the vacuum step of a blank, which is the same stack with a layer of HfO₂, less this stack's.", "check_against_measurements": "This method missed its check: for six elements, differences between mean shifts were 0.32 V off, where 0.25 was allowed and predicting no change gives 0.44. That supports a large change's direction, and not its size. The other quantities are unchecked. No measured shift was compared for Li. No measured shift was compared for Sn.", "limits": "There is no silicon channel, gate metal or fixed charge, and the layer was put at the interface by hand. The potentials have no explicit long-range electrostatics. PET-MAD's energies favour large dipoles more than r²SCAN's do, so it probably exaggerates differences between layers. The slab's free faces can set its gap. The melt's height is fixed by an assumed volume for each oxide, which the added thickness mostly repeats.", "note": "This is one small glass. Its step scatters from glass to glass by 0.6 to 1.2 V, depending on the layer, so only the mean of many is a prediction. A state's shares are as the DFT code divides it among the atoms, and another division would give other shares.", "zero_of_the_shifts": "The blank only adds HfO₂ to HfO₂, which should shift nothing, yet its vacuum step lies 0.26 ± 0.05 V from that of the stack with no layer, for an unknown cause. So the zero of these shifts is unsure by about that much, and those from the blank were mostly more negative than the measured ones.", "threshold_shift_of_all_cells_V": {"mean": -0.307, "standard_error": 0.076, "cells": 122, "mean_from_the_stack_with_no_layer": -0.059}, "left_out_of_the_mean_because": "the gap was under 0.2 eV", "r2SCAN": {"vacuum_step_hafnia_less_silica_eV": -0.821, "slab_gap_eV": 0.033, "highest_filled_state_shares": {"O": 0.82, "Si": 0.01, "Hf": 0.02, "Sn": 0.15, "Li": 0.0}, "lowest_empty_state_shares": {"O": 0.7, "Si": 0.02, "Hf": 0.01, "Sn": 0.27, "Li": 0.0}, "threshold_shift_V": -0.854, "largest_force_left_eV_per_angstrom": 0.111, "dopants": {"Li": {"effective_coordination_number": 2.79, "oxygen_bond_angstrom": 1.931, "share_of_its_oxygens_on_Si": 0.67, "share_of_its_oxygens_on_Hf": 0.5}, "Sn": {"effective_coordination_number": 4.48, "oxygen_bond_angstrom": 2.022, "share_of_its_oxygens_on_Si": 0.33, "share_of_its_oxygens_on_Hf": 0.58}}, "Si_O_Si_bridges": 41, "oxygens_on_one_Si": 14, "O_O_bonds": 0}, "structure_from_the_learned_potentials": {"cell_angstrom": [10.5, 10.5, 29.0], "elements": "O O O Si O O O Si Si Si O O O O Si O O O O O O O O O O Si Si O O O Si Si O Si O O Si O O O Si Si Si O Si O O Si O O O O O O O O Si O Si O O Si Si O Si O Si Si O Si O O O Hf O O Hf O O Hf O O O Hf O O Hf Hf Hf O O Hf Hf O O O Hf Hf O O O O O O O Hf O Hf Hf Hf O O O O O O O Hf O O Hf O O Hf O Hf O O O Hf Hf O Hf O O O O O O O O Hf Hf O O Sn O O O Sn O Li Sn O Li O O Sn O Sn O O O Sn O", "tags": "100111011010110110000010100110101110001000001010011100100010110000110111221221111112122221112211212222122111121212221111221121111111212112222121111111111111111111111", "positions_angstrom": [[9.954, 6.772, 13.144], [8.244, 7.063, 5.278], [1.873, 1.411, 7.097], [3.08, 6.743, 14.258], [3.594, 6.56, 12.727], [2.52, 6.509, 10.298], [1.326, 9.439, 7.367], [6.628, 6.324, 10.975], [10.014, 2.635, 9.765], [7.905, 9.722, 8.574], [4.812, 3.259, 12.894], [9.821, 8.393, 6.556], [7.304, 7.436, 11.992], [1.952, 3.149, 12.783], [4.308, 3.884, 6.487], [0.756, 10.333, 11.894], [5.738, 3.153, 10.266], [9.495, 9.501, 8.903], [7.973, 9.884, 5.363], [5.726, 4.216, 5.763], [7.394, 2.097, 5.631], [3.8, 10.243, 7.592], [9.509, 1.575, 13.414], [7.485, 3.846, 7.68], [7.412, 5.92, 9.548], [7.238, 3.66, 6.067], [0.405, 1.994, 6.847], [0.976, 2.892, 10.364], [7.178, 2.333, 12.273], [1.698, 5.361, 7.834], [7.916, 2.133, 13.712], [2.68, 9.256, 8.214], [3.302, 3.775, 10.567], [2.248, 10.163, 11.196], [9.415, 1.485, 10.755], [7.784, 0.582, 7.693], [1.443, 4.853, 6.303], [3.001, 4.612, 5.792], [6.541, 4.972, 11.87], [8.394, 4.509, 5.288], [8.338, 4.94, 8.538], [3.43, 1.327, 7.487], [1.965, 6.646, 8.773], [0.536, 7.417, 8.83], [10.148, 6.903, 16.575], [4.382, 4.26, 8.091], [9.22, 4.056, 9.615], [0.031, 8.687, 7.959], [7.431, 8.528, 7.535], [2.152, 9.86, 9.618], [0.933, 4.144, 17.985], [3.167, 8.847, 11.611], [0.649, 3.451, 6.21], [0.347, 5.81, 5.5], [6.991, 9.722, 9.85], [4.195, 2.248, 6.4], [9.213, 5.822, 5.815], [9.158, 5.789, 7.442], [6.022, 3.429, 11.871], [9.852, 1.128, 5.967], [2.043, 5.534, 14.54], [2.29, 2.713, 11.273], [8.248, 0.815, 6.139], [3.086, 7.684, 8.154], [8.273, 8.459, 6.12], [10.147, 2.132, 8.242], [3.608, 7.259, 11.285], [4.363, 3.327, 9.441], [3.798, 1.894, 8.959], [9.757, 0.522, 12.047], [1.762, 9.424, 17.177], [5.118, 6.985, 10.664], [9.316, 0.947, 21.446], [5.393, 9.784, 22.147], [5.375, 5.845, 19.76], [4.119, 2.641, 23.344], [5.592, 6.104, 21.834], [4.878, 9.237, 16.131], [9.688, 7.711, 20.934], [0.161, 1.653, 15.605], [5.975, 1.154, 17.442], [1.617, 6.187, 19.874], [3.447, 4.448, 18.085], [3.012, 7.667, 23.091], [5.854, 9.412, 19.978], [1.224, 4.317, 21.651], [5.486, 2.571, 21.804], [7.946, 0.904, 22.982], [0.555, 6.313, 21.634], [7.696, 9.792, 17.673], [6.187, 4.007, 17.354], [6.774, 4.287, 19.265], [2.772, 4.32, 22.953], [3.573, 9.622, 23.539], [9.154, 3.874, 21.225], [7.363, 6.969, 20.704], [0.154, 2.515, 21.911], [2.196, 4.751, 16.476], [6.192, 8.052, 22.636], [7.041, 5.892, 23.331], [3.978, 4.224, 21.308], [6.507, 4.29, 21.427], [4.261, 6.36, 15.317], [8.906, 9.425, 22.944], [1.318, 8.262, 22.181], [7.934, 4.383, 16.232], [8.517, 4.638, 18.332], [7.026, 0.586, 19.228], [2.225, 4.032, 19.626], [8.167, 7.526, 22.505], [9.628, 5.47, 16.053], [9.315, 2.574, 23.464], [3.704, 0.813, 14.316], [1.641, 2.65, 23.516], [1.743, 6.076, 23.395], [1.296, 0.658, 21.976], [7.166, 6.106, 15.254], [8.155, 8.095, 19.114], [9.678, 8.028, 15.51], [3.29, 0.976, 17.03], [10.404, 9.754, 21.382], [4.046, 7.694, 21.432], [8.14, 2.23, 19.201], [4.469, 2.574, 17.675], [6.33, 10.461, 23.722], [4.723, 7.815, 19.31], [5.648, 2.582, 19.604], [9.776, 7.453, 18.091], [7.212, 1.012, 14.63], [1.721, 7.91, 18.519], [2.894, 9.983, 15.561], [3.511, 7.197, 17.923], [8.078, 4.218, 22.829], [6.974, 8.619, 14.821], [6.609, 0.843, 21.417], [3.187, 9.252, 19.321], [6.406, 7.468, 17.941], [6.84, 2.657, 23.312], [9.471, 5.95, 22.842], [3.996, 0.845, 21.468], [4.197, 5.932, 23.353], [2.058, 0.446, 18.643], [2.872, 1.04, 23.115], [3.083, 2.194, 19.193], [1.428, 3.095, 15.403], [6.617, 10.32, 16.06], [0.446, 1.307, 17.566], [1.038, 0.081, 14.88], [2.87, 1.163, 11.365], [9.829, 2.927, 18.442], [8.701, 9.86, 12.305], [0.459, 5.294, 13.528], [8.358, 7.323, 14.006], [1.26, 6.672, 16.821], [0.562, 8.597, 14.23], [9.077, 2.674, 16.52], [8.483, 9.77, 20.0], [5.763, 7.368, 16.038], [2.523, 8.239, 14.494], [3.351, 2.709, 14.132], [0.742, 9.613, 19.579], [3.886, 3.51, 15.851], [7.962, 3.569, 14.398], [6.672, 9.601, 11.842], [0.696, 2.515, 19.911]]}, "structure_after_r2SCAN": {"cell_angstrom": [10.5, 10.5, 29.0], "elements": "O O O Si O O O Si Si Si O O O O Si O O O O O O O O O O Si Si O O O Si Si O Si O O Si O O O Si Si Si O Si O O Si O O O O O O O O Si O Si O O Si Si O Si O Si Si O Si O O O Hf O O Hf O O Hf O O O Hf O O Hf Hf Hf O O Hf Hf O O O Hf Hf O O O O O O O Hf O Hf Hf Hf O O O O O O O Hf O O Hf O O Hf O Hf O O O Hf Hf O Hf O O O O O O O O Hf Hf O O Sn O O O Sn O Li Sn O Li O O Sn O Sn O O O Sn O", "tags": "100111011010110110000010100110101110001000001010011100100010110000110111221221111112122221112211212222122111121212221111221121111111212112222121111111111111111111111", "positions_angstrom": [[9.782, 6.047, 12.873], [8.244, 7.063, 5.278], [1.873, 1.411, 7.097], [3.221, 6.636, 14.145], [3.759, 6.519, 12.624], [2.538, 6.522, 10.296], [1.326, 9.439, 7.367], [6.655, 6.275, 10.882], [10.072, 2.67, 9.743], [7.905, 9.722, 8.574], [4.958, 3.147, 12.782], [9.821, 8.393, 6.556], [7.414, 7.376, 11.874], [2.043, 3.152, 12.718], [4.308, 3.884, 6.487], [0.921, 10.287, 11.927], [5.833, 3.118, 10.165], [9.495, 9.501, 8.903], [7.973, 9.884, 5.363], [5.726, 4.216, 5.763], [7.394, 2.097, 5.631], [3.8, 10.243, 7.592], [9.64, 1.489, 13.354], [7.485, 3.846, 7.68], [7.419, 5.932, 9.475], [7.238, 3.66, 6.067], [0.405, 1.994, 6.847], [1.048, 2.969, 10.3], [7.342, 2.294, 12.122], [1.698, 5.361, 7.834], [8.016, 2.023, 13.578], [2.68, 9.256, 8.214], [3.401, 3.804, 10.548], [2.389, 10.169, 11.173], [9.58, 1.456, 10.728], [7.784, 0.582, 7.693], [1.443, 4.853, 6.303], [3.001, 4.612, 5.792], [6.598, 4.943, 11.795], [8.394, 4.509, 5.288], [8.338, 4.94, 8.538], [3.43, 1.327, 7.487], [1.965, 6.646, 8.773], [0.536, 7.417, 8.83], [10.488, 6.775, 16.378], [4.382, 4.26, 8.091], [9.222, 4.056, 9.621], [0.031, 8.687, 7.959], [7.431, 8.528, 7.535], [2.163, 9.857, 9.619], [1.243, 4.02, 17.835], [3.346, 8.862, 11.543], [0.649, 3.451, 6.21], [0.347, 5.81, 5.5], [6.995, 9.723, 9.882], [4.195, 2.248, 6.4], [9.213, 5.822, 5.815], [9.158, 5.789, 7.442], [6.15, 3.374, 11.761], [9.852, 1.128, 5.967], [2.191, 5.419, 14.39], [2.363, 2.741, 11.196], [8.248, 0.815, 6.139], [3.086, 7.684, 8.154], [8.273, 8.459, 6.12], [10.147, 2.132, 8.242], [3.698, 7.251, 11.205], [4.424, 3.311, 9.409], [3.798, 1.894, 8.959], [9.944, 0.498, 11.99], [2.04, 9.31, 17.018], [5.189, 6.983, 10.562], [9.643, 0.774, 21.272], [5.72, 9.611, 21.973], [5.689, 5.67, 19.577], [4.446, 2.468, 23.171], [5.919, 5.932, 21.66], [5.153, 9.12, 15.873], [10.011, 7.547, 20.728], [0.39, 1.564, 15.45], [6.284, 0.994, 17.245], [1.978, 6.073, 19.695], [3.762, 4.364, 17.923], [3.339, 7.494, 22.917], [6.196, 9.24, 19.774], [1.551, 4.144, 21.478], [5.813, 2.398, 21.63], [8.273, 0.732, 22.809], [0.882, 6.141, 21.46], [8.037, 9.669, 17.463], [6.467, 3.853, 17.243], [7.103, 4.106, 19.148], [3.099, 4.147, 22.78], [3.9, 9.449, 23.366], [9.487, 3.703, 21.034], [7.67, 6.812, 20.515], [0.481, 2.342, 21.737], [2.507, 4.613, 16.32], [6.519, 7.88, 22.462], [7.368, 5.719, 23.158], [4.306, 4.052, 21.135], [6.834, 4.117, 21.254], [4.403, 6.208, 15.191], [9.233, 9.253, 22.771], [1.645, 8.089, 22.008], [8.161, 4.244, 16.15], [8.822, 4.536, 18.203], [7.34, 0.452, 19.05], [2.576, 3.903, 19.476], [8.494, 7.353, 22.332], [9.819, 5.403, 15.864], [9.642, 2.401, 23.29], [3.885, 0.684, 14.073], [1.968, 2.477, 23.343], [2.07, 5.903, 23.222], [1.623, 0.486, 21.802], [7.281, 5.93, 15.223], [8.48, 7.934, 18.948], [10.067, 7.838, 15.205], [3.59, 0.837, 16.863], [10.731, 9.582, 21.209], [4.373, 7.522, 21.259], [8.446, 2.102, 19.027], [4.794, 2.436, 17.505], [6.657, 10.288, 23.548], [5.096, 7.631, 19.187], [5.974, 2.386, 19.433], [10.102, 7.383, 17.853], [7.293, 0.78, 14.321], [2.007, 7.793, 18.35], [3.182, 9.89, 15.41], [3.914, 7.213, 17.677], [8.405, 4.045, 22.656], [7.259, 8.423, 14.614], [6.936, 0.67, 21.244], [3.488, 9.072, 19.134], [6.715, 7.352, 17.771], [7.167, 2.484, 23.139], [9.798, 5.778, 22.668], [4.323, 0.672, 21.295], [4.524, 5.76, 23.18], [2.299, 0.395, 18.446], [3.199, 0.868, 22.941], [3.409, 2.08, 18.995], [1.707, 2.959, 15.278], [6.92, 10.136, 15.882], [0.722, 1.194, 17.394], [1.289, 0.005, 14.764], [2.947, 1.191, 11.307], [10.139, 2.827, 18.317], [8.946, 9.756, 12.187], [0.775, 4.864, 13.253], [8.593, 6.961, 14.028], [1.582, 6.522, 16.68], [0.866, 8.761, 14.194], [9.344, 2.569, 16.385], [8.827, 9.624, 19.781], [5.888, 7.215, 15.952], [2.698, 8.138, 14.395], [3.511, 2.581, 13.994], [1.099, 9.458, 19.401], [4.17, 3.357, 15.687], [7.999, 3.397, 14.351], [7.035, 9.381, 11.836], [1.04, 2.308, 19.721]]}, "run_times": ["melt and quench of 2 cells with the learned potential PET-MAD, 64 runs (165 atoms): 2,043 to 7,352 s each on 4 vCPUs (AMD EPYC, Intel Xeon).", "r²SCAN relaxation, 126 runs (165 atoms): 115 to 735 s each on 16 vCPUs (AMD EPYC, Intel Xeon).", "HSE06 single point, 3 runs (165 atoms): 440 to 572 s each on 16 vCPUs (AMD EPYC)."]}